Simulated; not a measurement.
{"formula": "Sc4NiPd2Ag", "space_group": "R-3m", "property": "optical response and colour of a metal", "method": {"name": "r²SCAN", "program": "dft", "known_error": "In our tests on 21 metals, its reflectance near 633 nm missed the measured one by 4 percentage points in the median, but by 19 to 28 in copper, TiN and AuAl₂, and in an earlier test by 38 in VN."}, "notes": ["The spectrum is that of independent particles, without local fields or spin–orbit coupling. The free electrons' damping isn't calculated, but taken as 0.1 eV. The transitions between bands are smeared by 0.1 eV, and their lifetimes, which would smooth peaks and dips, are left out.", "A reflectance is a flat surface's at normal incidence, and the colour is that of its mirror reflection in daylight. They and ε are means over polarisations. The film is free-standing and has that mean ε, and the sunlight is AM1.5G. The sphere is far smaller than the wavelength, and a value for a range is a mean over photon energy. The dip is the lowest clear local minimum from 390 to 750 nm, and its place is only rough.", "The lowest plasmon is taken as the first energy at which ε₁ rises through zero with an ε₂ under 2, or under 5 if that zero is sharp. The strongest peak of energy loss can lie far higher. Over 8 eV ε₁ often grazes zero, so the plasmon can be many eV wide, and another zero could have counted. Its energy hasn't been tested against measurement."], "values": {"unscreened_plasma_energy_of_free_electrons_eV": 5.34, "least_unscreened_plasma_energy_over_polarisations_eV": 5.15, "polarisation_of_plasmon_and_onset": "none, as they are those of the mean ε", "lowest_plasmon_eV": 11.03, "interband_onset_eV": null, "reflectance_percent": {"450 nm": 28, "550 nm": 38, "633 nm": 48, "650 nm": 50}, "permittivity_at_633_nm": {"ε1": -3.0, "ε2": 7.1}, "dip_in_reflectance": {"wavelength_nm": 450, "reflectance_percent": 28}, "interband_ε2": {"0.5 eV": 39, "0.75 eV": 13, "1 eV": 14, "1.25 eV": 9.4, "1.5 eV": 5.9, "2 eV": 6.8, "3 eV": 6.8, "5 eV": 8.6}, "plasmonic_quality_−ε1/ε2_at_633_nm": 0.43, "colour_CIELAB": {"L*": 69, "a*": 6, "b*": 14, "C*": 15}, "sunlight_absorbed_by_an_opaque_piece_percent": 39, "daylight_through_a_10_nm_film_percent": 53, "width_of_hyperbolic_range_eV": 0.0, "absorption_of_a_small_sphere_in_water_um2_per_um3": {"400 to 700 nm": 28, "700 to 1350 nm": 8.3}, "mean_interband_ε2_from_800_to_2500_nm": 13}, "structure": {"cell": {"a": 4.656, "c": 22.798}, "sites": [["Sc", "6c", 0, 0, 0.1194], ["Sc", "6c", 0, 0, 0.3704], ["Ni", "3a", 0, 0, 0], ["Pd", "6c", 0, 0, 0.2493], ["Ag", "3b", 0, 0, 0.5]], "relaxed_in": "r²SCAN", "starting_structure": "a calculated one from the Alexandria database"}, "ground_state": {"method": "r²SCAN", "program": "dft", "energy_above_hull_meV_per_atom": 15, "magnetic_order": "none"}, "notes_on_the_results": {"notes": ["The free electrons' plasma energy is 5.34 eV (5.4 across c and 5.2 along c). The mean ε₁ first rises through zero at 2.35 eV, but with an ε₂ of 6.1 that is too damped to count as a plasmon. The lowest zero that is sharp, or has little loss, is the plasmon at 11.03 eV.", "Up to 8 eV, the mean ε₂ of the transitions between bands has a local peak of 11 at 3.6 eV. It is already over 1 at 0.3 eV, the lowest energy that is looked at, so no onset is given. A clear window, in which it stays under 1 just above the plasmon, is looked for only where the plasmon lies under 5 eV.", "Between 0.5 and 5 eV, a small sphere of it in water absorbs with its most prominent peak at 2.23 eV, where its cross-section for each volume is 33 μm² per μm³ and ε is −1.1 + 6.2i. By 5 eV that cross-section has risen further, to 54. The sphere's plasmon needs ε₁ near −3.5 and a small ε₂.", "From 2.34 eV to 2.40 eV, ε₁ is negative for one polarisation and positive for another. But to count as hyperbolic it has to be larger in size than ε₂ in both, and no such range is 0.05 eV wide. Within that stretch it comes nearest at 2.36 eV, where ε is 0.24 + 6.0i across c and −0.25 + 6.5i along c."]}, "run_times": {"this_property": ["r²SCAN single point with independent-particle optics (8 atoms, 500 k-points, 138 bands, k·p interpolation between the k-points): 96 s on 4 vCPUs (AMD EPYC)."]}}